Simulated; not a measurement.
{"formula": "ScZr3Sn2C2", "space_group": "P3m1", "property": "electric field gradients and quadrupole couplings", "method": {"name": "r²SCAN", "program": "dft", "known_error": "In our tests on 74 crystals, 83 quadrupole couplings of various elements lay typically 10% from the measured ones, and within 25% four times in five, though small ones can be far off."}, "notes": ["The gradients are for atoms at rest. Vzz is the tensor's principal value of largest size. A coupling is the size of eQVzz/h, for the isotope's tabulated quadrupole moment Q (Stone, IAEA, INDC(NDS)-0833, 2021). A site's number counts its element's sites in the structure's order.", "Spin–orbit coupling is left out, which can move the gradients at and beside Sn. In our tests it moved some heavy elements' by next to nothing, and Bi's in Bi₂Se₃ by over half."], "structure": {"cell": {"a": 3.377, "c": 14.667}, "sites": [["Sc", "1a", 0, 0, 0], ["Zr", "1a", 0, 0, 0.3337], ["Zr", "1b", "1/3", "2/3", 0.5029], ["Zr", "1b", "1/3", "2/3", 0.833], ["Sn", "1a", 0, 0, 0.6684], ["Sn", "1b", "1/3", "2/3", 0.1674], ["C", "1c", "2/3", "1/3", 0.418], ["C", "1c", "2/3", "1/3", 0.9161]], "relaxed_in": "r²SCAN", "starting_structure": "a calculated one from the Open Quantum Materials Database"}, "values": {"sites": {"Sc": {"Vzz_1e21_V_per_m2": 1.51, "asymmetry": 0.0, "Vzz_axis": "along c", "isotope": "45Sc", "quadrupole_coupling_size_MHz": 8.04, "highest_NQR_line_MHz": 1.72}, "Zr1": {"Vzz_1e21_V_per_m2": 3.22, "asymmetry": 0.0, "isotope": "91Zr", "quadrupole_coupling_size_MHz": 13.7, "highest_NQR_line_MHz": 4.11}, "Zr2": {"Vzz_1e21_V_per_m2": 3.66, "asymmetry": 0.0, "isotope": "91Zr", "quadrupole_coupling_size_MHz": 15.6, "highest_NQR_line_MHz": 4.67}, "Zr3": {"Vzz_1e21_V_per_m2": 4.33, "asymmetry": 0.0, "isotope": "91Zr", "quadrupole_coupling_size_MHz": 18.4, "highest_NQR_line_MHz": 5.53}, "Sn1": {"Vzz_1e21_V_per_m2": -32.2, "asymmetry": 0.0}, "Sn2": {"Vzz_1e21_V_per_m2": -34.1, "asymmetry": 0.0}, "C1": {"Vzz_1e21_V_per_m2": 0.11, "asymmetry": 0.0}, "C2": {"Vzz_1e21_V_per_m2": 0.34, "asymmetry": 0.0}}}, "ground_state": {"method": "r²SCAN", "program": "dft", "energy_above_hull_meV_per_atom": 24, "magnetic_order": "none"}, "notes_on_the_results": {"notes": ["At Zr1, Zr2, Zr3, Sn1, Sn2, C1 and C2, a coarser mesh of k-points may change the gradient by up to a quarter, or by 0.04 × 10²¹ V/m² where it is small."]}, "run_times": {"this_property": ["r²SCAN single point with electric field gradients, 2 runs (8 atoms): 12 s (1,805 k-points) and 24 s (3,042 k-points) on 16 vCPUs (AMD EPYC)."]}}